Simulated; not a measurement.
{"step": "CN* → C* + N*", "covered_by": "N*, 4 in the cell, or 4.4 a nm²", "face": "CoAl(110)", "about": "Part of a network of reactions for the thermal atomic layer deposition of CoAl on itself. The slab was cut from the crystal at rev-vdW-DF2's lattice (a = 2.839 Å), and is 6.2 Å thick, with its lowest 50% of atoms held and Al and Co outermost. It's the face that NiAl and RhAl have lowest in rev-vdW-DF2, and its surface energy is 5% above that of CoAl's own lowest, (210), at the middle of the film's range of chemical potentials. In rev-vdW-DF2's tests of this slab with Cl, CO and an adatom, a finer k-mesh than the energies' moved an energy of adsorption by up to 0.02 eV (0.8%), a wider cell (where the site was the same) by 0.006 eV (0.3%), and more held layers by 0.04 eV (1.9%), where the percentages are of those energies' mean size. The clean slab has no moment in rev-vdW-DF2, but r²SCAN+rVV10 has a magnetic state that is 41 meV an atom lower, which isn't used.", "method": "Plane-wave PAW DFT in our DFT code. rev-vdW-DF2 made the structures and vibrations, from starts that learned potentials proposed, and r²SCAN+rVV10, optB88-vdW and RPBE are single points on those structures. optB88-vdW is close kin to rev-vdW-DF2, so their agreement shows little. RPBE has no dispersion, so it binds large fragments too weakly, to the slab and to each other. A star marks what is adsorbed. Energies are electronic, with no zero-point energy unless they say so. PET-MAD ran with D3 dispersion. The slab is Al32Co32, with its lowest 32 atoms held, in a cell of 0.91 nm² by 20 Å, with a dipole correction. Its k-mesh is 2×2 shifted for structures and 3×3 shifted for energies, which are extrapolated from a Gaussian smearing of 0.2 eV. Each energy had a search for lower electronic states. rev-vdW-DF2's also tested for a magnet, and the other methods have spin only where it found one. In a bond or a structure the slab's atoms are marked (s) and the layer's (l), and z is from the slab's highest atom under the layer alone. Atoms count as bonded within 1.22 times the sum of their covalent radii plus 0.1 Å, and hollows of different stacking aren't told apart. Wavenumbers are with the slab held still, so by the reduced mass the stretch of a bond to one of its atoms is too low, by up to about half where that atom is much the lighter. The layer is held still too, so the stretch of a heavy atom's bond to one of its light atoms can be several times too low. The layer's copies are spectators, and whatever the equation names is added to them. Every structure has that same count, which stay whole on the slab but are arranged anew, and its energy is taken against the layer alone, as its own search arranged it, which needn't be the lowest way. What is added can squeeze the spectators into the rest of a small cell, which can cost more than on a wide face at this coverage. Only a metal atom that is added, bare or in a complex, may bond to spectators, and not if one of its ligands is their like. Any other bond to one counts as another species, and so as another step. Whether such a layer would form, or last at a process's temperature, isn't tested here. Each reactant and product is at its lowest found, in a cell of its own with the whole layer.", "the_layer_alone_in_rev-vdW-DF2": {"copies_by_their_bonds": {"N to 2 Al and 2 Co": 2, "N to 1 Al and 2 Co": 2}}, "search": "The learned potential PET-MAD began 18 scans and 40 guesses with the bonds half made, tried tops in 112 further arrangements of the spectators, and refined the lowest. DFT tried 3 of its lowest paths, and a lower one may exist. Moves between sites, of the spectators too, are taken to be faster than the step.", "known_errors": ["Against 15 barriers of small molecules on Ru, Rh, Ir and NiAl, derived from measurements (three are those of functionals that match molecular beams, one of them RPBE), the mean absolute error was 0.41 eV (46% of the mean size) in rev-vdW-DF2, 0.50 (55%) in r²SCAN+rVV10, 0.35 (39%) in optB88-vdW and 0.16 (18%) in RPBE. On average rev-vdW-DF2 put the 7 from the gas 0.56 eV (77%) too low, the 5 splittings on the surface 0.29 eV (31%) too low and the 3 recombinations 0.28 eV (22%) too high. In rev-vdW-DF2, 29 differences between them of over 0.2 eV (0.87 on average) were 58% off, and 86% had the right sign. So rev-vdW-DF2 missed our pass mark (0.2 eV and 25%, with differences under 50% off and 85% right in sign). RPBE met it. Trends between faces are barely tested. No measured case had a halogen, a precursor or a large ligand, or was on Mo or a silicide.", "That check is of clean faces. Among spectators only two values were checked, water's binding among O on Ru and CO's barrier to burning among O on Rh (with 0.44 of a layer, against the measured 0.5), and the mean absolute error was 0.18 eV (20% of the mean size) in rev-vdW-DF2, 0.33 (37%) in r²SCAN+rVV10, 0.18 (21%) in optB88-vdW and 0.27 (30%) in RPBE. These are too few for a pass.", "A lower arrangement may exist. A fragment that is no step's reactant has seldom had such a start.", "Of 161 random states and tops on covered faces, a search twice as long from another seed found one lower by over 0.1 eV for 29 (18%), by 1.12 eV at most, and only a higher one for 25. It found one for 1 of the 2 that had none.", "In 14 random cases with no spin in the narrower cells, VASP's r²SCAN+rVV10 gave the saddles' heights over their two ends within 0.008 eV of this program's on average (1.0% of their mean size), and 0.04 eV at worst."], "outcome": "The top is a saddle that was converged on DFT's forces, with a negative curvature along its mode. DFT relaxations from its two sides gave the structures before and after it. Those could stop at 0.05 eV/Å, so either may be a shelf and no true minimum.", "top_above_the_reactants_eV": {"covered": {"rev-vdW-DF2": 2.16, "r²SCAN+rVV10": 2.5, "optB88-vdW": 1.98, "RPBE": 2.06, "range": "0.52 eV, 24% of their mean size (0.52 eV without RPBE)"}, "clean": {"rev-vdW-DF2": 1.96, "r²SCAN+rVV10": 2.08, "optB88-vdW": 1.95, "RPBE": 2.24}}, "top_above_the_products_eV": {"covered": {"rev-vdW-DF2": 1.18, "r²SCAN+rVV10": 1.44, "optB88-vdW": 0.93, "RPBE": 0.95, "range": "0.51 eV, 45% of their mean size (0.51 eV without RPBE)"}, "clean": {"rev-vdW-DF2": 2.07, "r²SCAN+rVV10": 2.3, "optB88-vdW": 2.01, "RPBE": 1.9}}, "reaction_energy_eV": {"covered": {"rev-vdW-DF2": 0.98, "r²SCAN+rVV10": 1.06, "optB88-vdW": 1.05, "RPBE": 1.12, "range": "0.14 eV, 13% of their mean size (0.08 eV without RPBE)", "signs": "agree"}, "clean": {"rev-vdW-DF2": -0.11, "r²SCAN+rVV10": -0.22, "optB88-vdW": -0.06, "RPBE": 0.34}}, "rise_of_the_top_from_the_clean_face_eV": {"rev-vdW-DF2": 0.45, "r²SCAN+rVV10": 0.67, "optB88-vdW": 0.27, "RPBE": 0.31, "range": "0.40 eV, 94% of their mean size (0.40 eV without RPBE)", "signs": "agree"}, "rates": {"about": "By transition-state theory, at kT/h over the highest in free energy of the top and the two sides, with no tunnelling, diffusion or count of equivalent paths. Where two fragments meet, a constant is per site, and is to be multiplied by both coverages. The adsorbate's atoms vibrate harmonically on a rigid slab, with imaginary modes and those under 50 cm⁻¹ raised to that, which understates the entropy of what is loosely bound. They leave out the layer's own vibrations and the entropy of its arrangements.", "°C": [200, 300, 400], "forward": {"rev-vdW-DF2_zero_point_change_to_the_top_eV": -0.06, "rev-vdW-DF2_prefactor_over_the_top_at_300_°C_per_s": "8.0e+12", "log10_rate_constant_per_s": {"rev-vdW-DF2": [-9.5, -5.5, -2.8], "r²SCAN+rVV10": [-13.1, -8.5, -5.3], "optB88-vdW": [-7.5, -3.9, -1.4], "RPBE": [-8.4, -4.7, -2.0], "range": [5.6, 4.6, 3.9], "range_without_RPBE": [5.6, 4.6, 3.9]}}, "backward": {"rev-vdW-DF2_zero_point_change_to_the_top_eV": -0.06, "rev-vdW-DF2_prefactor_over_the_top_at_300_°C_per_s": "1.6e+13", "log10_rate_constant_per_s": {"rev-vdW-DF2": [1.2, 3.3, 4.8], "r²SCAN+rVV10": [-1.6, 1.0, 2.9], "optB88-vdW": [3.9, 5.5, 6.7], "RPBE": [3.7, 5.4, 6.6], "range": [5.5, 4.5, 3.8], "range_without_RPBE": [5.5, 4.5, 3.8]}}}, "in_rev-vdW-DF2": {"apart": {"CN*": "C to 1 Al and 2 Co; N to 1 Al and 2 Co", "C*": "C to 2 Al and 2 Co", "N*": "N to 2 Al and 2 Co"}, "along_the_path": {"before": {"eV_against_the_top_on_the_structures_mesh": -2.02, "parting_C1–N2_Å": 1.25, "bonded": "C to 1 Al and 2 Co; N to 2 Al and 1 Co"}, "top": {"eV_against_the_top_on_the_structures_mesh": 0.0, "parting_C1–N2_Å": 1.79, "bonded": "C to 1 Al and 2 Co; N to 2 Al and 2 Co"}, "after": {"eV_against_the_top_on_the_structures_mesh": -1.06, "parting_C1–N2_Å": 2.79, "bonded": "C to 2 Al and 2 Co; N to 2 Al and 3 Co"}}, "at_the_top": {"bonds_to_the_slab_Å": {"C1–Co(s)": [1.76, 1.8], "C1–Al(s)": [2.03], "N2–Al(s)": [1.87, 1.88], "N2–Co(s)": [2.11, 2.15]}, "own_bonds_Å": {"C1–N2": 1.79}, "bader_charge_e": -2.26, "bader_charges_e": {"C1": -0.69, "N2": -1.57}, "work_function_eV": {"the_layer_alone": 5.21, "with_it": 5.04}, "moment_of_the_cell_μB": {"the_layer_alone": 1.6, "with_it": 0.94}, "wavenumbers_cm-1": "422i 207 293 515 632 668", "sum_of_the_atoms_moments_without_their_signs_μB": {"about": "Some moments are opposed, so a change in the cell's moment may be one of their order.", "the_layer_alone": 2.8, "with_it": 4.0}, "to_the_nearest_spectators_Å": ["C1–N(l) 3.36", "C1–N(l) 3.54", "N2–N(l) 3.78"], "structure_Å": "C1 0.00 0.00 0.90; N2 -0.51 1.68 0.57; Al(s) -1.93 0.44 0.45; Co(s) 1.11 0.64 -0.30; Co(s) -0.41 -1.43 -0.12; Al(s) 0.48 3.20 0.15; Co(s) -2.11 2.87 -0.25; N(l) -1.35 -3.03 0.36; N(l) -3.50 -0.56 1.03; N(l) 2.35 4.14 0.71"}}, "notes": ["The top's structure and vibrations were found without spin. Its single point has spin, which lowers it by 0.02 eV in rev-vdW-DF2."], "doubts": ["Some of these results are doubtful; see the notes after them."], "notes_on_the_results": {"doubts": ["C* had the program's warning on its electronic state: unconfirmed nonmagnetic state.", "N* had the program's warning on its electronic state: unconfirmed nonmagnetic state.", "The top, with the layer, moves an atom of the slab by about 1.29 Å, so it doesn't simply lie on the face as that was cut.", "The top has a moment, but r²SCAN+rVV10 would make the whole slab a magnet. So that method ran without spin, and its energy includes rev-vdW-DF2's change with spin, of -0.04 eV.", "The layer alone has a moment, but r²SCAN+rVV10 would make the whole slab a magnet. So that method ran without spin, and its energy includes rev-vdW-DF2's change with spin, of -0.01 eV.", "The layer alone had the program's warning on its electronic state: unconfirmed state."]}, "run_times": ["a search for a fragment's layers with the learned potential PET-MAD (80 atoms): 1,536 s on 16 vCPUs (AMD EPYC).", "anneals by molecular dynamics, and relaxations with a learned potential, and not DFT (68 atoms): 113 s on one shared H100.", "relaxations with a learned potential, and not DFT (68 atoms): 2 s on one shared H100.", "rev-vdW-DF2 relaxation of a slab in our DFT code, 5 runs (68 atoms): 27 to 163 s each on 16 vCPUs (AMD EPYC, Intel Xeon).", "rev-vdW-DF2 single point on a slab in our DFT code, with a search for lower electronic states, 5 runs (68 to 70 atoms): 32 to 1,059 s each on 16 vCPUs (AMD EPYC, Intel Xeon).", "a search for a fragment's poses with the learned potential PET-MAD (66 atoms): 172 s on 16 vCPUs (AMD EPYC).", "a search for a step's saddles with the learned potential PET-MAD, 2 runs (66 to 70 atoms): 376 to 742 s each on 16 vCPUs (AMD EPYC, Intel Xeon).", "a search for a fragment's poses among spectators with the learned potential PET-MAD (70 atoms): 298 s on 16 vCPUs (Intel Xeon).", "rev-vdW-DF2 search for a saddle and its ends in our DFT code, with the learned potential PET-MAD choosing the steps (70 atoms): 405 s on 16 vCPUs (AMD EPYC).", "r²SCAN+rVV10 single point on a slab in our DFT code, with a search for lower electronic states, 2 runs (68 to 70 atoms): 86 to 95 s each on 16 vCPUs (AMD EPYC).", "optB88-vdW single point on a slab in our DFT code, with a search for lower electronic states, 2 runs (68 to 70 atoms): 585 to 2,078 s each on 16 vCPUs (AMD EPYC, Intel Xeon).", "RPBE single point on a slab in our DFT code, with a search for lower electronic states, 2 runs (68 to 70 atoms): 356 to 415 s each on 16 vCPUs (AMD EPYC, Intel Xeon).", "rev-vdW-DF2 force constants of an adsorbate by finite differences in our DFT code (70 atoms): 191 s on 16 vCPUs (Intel Xeon)."]}